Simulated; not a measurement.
{"material": "amorphous Ga₂Zr₂O₇ on Si", "family": "amorphous insulators on silicon, germanium and other cubic channels", "design": {"channel": "Si", "host": "Ga", "guest": "Zr", "share": 0.5, "nitrogen": 0}, "what": "one cell of amorphous Ga₂Zr₂O₇", "formula": "Ga20Zr20O70", "method": "Quenched from the melt with the learned potential PET-MAD, which also gave the vibrations, and relaxed with its cell in r²SCAN (our DFT code). The gap with vibrations is from one snapshot, so its difference from the gap at rest is noisy. A gap is at Γ. It passes over one filled level for every 20 anions, and up to as many empty ones that are spread over fewer than ten atoms. The optical permittivity is from r²SCAN in VASP.", "check_against_measurements": {"summary": "This method failed its check, against internal photoemission from one group on 12 channels and photoemission from seven groups on silicon. Between channels, a change in the insulator's conduction edge over the channel's valence edge was 0.68 eV off (root mean square), where 0.5 was allowed and predicting no change gives 0.70. A change of insulator was 0.69 eV off for electrons, against 0.64, and 0.87 for holes, against 0.92. Without silica, both were about twice as far off as predicting no change. Against internal photoemission, the conduction edges of insulators other than silica lay 0.5 eV too low on silicon, on average, and 0.5 eV too high on germanium. Barriers for holes were 0.7 eV too high on average, and Al₂O₃'s and HfO₂'s on silicon 0.9 to 2.3 eV too high. Nine of the alloy channels weren't compared, SiGe among them. The channel's gap, which the barrier for electrons subtracts, is unchecked, as are the density, the permittivity and the bonds.", "properties": {}}, "caveats": ["By our own rule, a cell is partly crystallised if its cations' strongest Bragg peak is over half a perfect crystal's. Glassy ones have 0.15 to 0.4 of it, and some lie between.", "The hybrid's gaps of these glasses can miss those of real films by about 2 eV either way. Silica's is 9.9 eV against a measured 8.9 (Afanas'ev and Stesmans, 2000)."], "quench_ps": 14.1, "partly_crystallised": false, "density_g_cm3": 4.943, "optical_permittivity_zz": 3.713, "gap_ev": {"r2scan": 3.851, "hse06": 4.972, "dielectric_dependent_pbe0": 5.912, "dielectric_dependent_pbe0_with_vibrations": 5.657}, "cations": {"Ga": {"anions_around": 4.45, "median_bond_angstrom": 1.886}, "Zr": {"anions_around": 6.25, "median_bond_angstrom": 2.117}}, "largest_force_left_ev_angstrom": 0.041, "structure_from_learned_potential": {"lattice_angstrom": [[11.351, 0.0, 0.0], [0.0, 11.351, 0.0], [0.0, 0.0, 11.351]], "sites_fractional": [["O", 0.4251, 0.3182, 0.4146], ["O", 0.3741, 0.156, 0.9847], ["O", 0.1432, 0.7365, 0.1035], ["O", 0.2338, 0.986, 0.1719], ["O", 0.3637, 0.2735, 0.7246], ["Ga", 0.6918, 0.441, 0.2301], ["O", 0.3653, 0.1816, 0.1998], ["O", 0.7894, 0.8108, 0.7365], ["O", 0.8198, 0.1405, 0.7056], ["Zr", 0.8916, 0.6639, 0.3626], ["O", 0.7641, 0.3803, 0.8379], ["Ga", 0.3806, 0.6262, 0.6044], ["O", 0.1004, 0.1784, 0.0562], ["O", 0.9996, 0.2159, 0.3861], ["Ga", 0.1809, 0.6993, 0.2561], ["O", 0.7466, 0.2119, 0.4717], ["Ga", 0.694, 0.9022, 0.977], ["Zr", 0.055, 0.3434, 0.9739], ["Ga", 0.0103, 0.6089, 0.0456], ["Zr", 0.6916, 0.905, 0.3256], ["Ga", 0.9347, 0.448, 0.6873], ["O", 0.8224, 0.7991, 0.9783], ["O", 0.7435, 0.5801, 0.2986], ["Ga", 0.8653, 0.8282, 0.1371], ["O", 0.4918, 0.1483, 0.5539], ["O", 0.6026, 0.0539, 0.3632], ["O", 0.3627, 0.0189, 0.7593], ["O", 0.0279, 0.3839, 0.8042], ["O", 0.5539, 0.8518, 0.9193], ["O", 0.7375, 0.7202, 0.47], ["O", 0.8637, 0.8407, 0.3077], ["Ga", 0.1313, 0.8935, 0.0849], ["O", 0.9505, 0.7609, 0.5179], ["O", 0.8128, 0.0636, 0.274], ["O", 0.7128, 0.5985, 0.8885], ["O", 0.2338, 0.9457, 0.5836], ["Zr", 0.9743, 0.0664, 0.9594], ["Zr", 0.4387, 0.7309, 0.8691], ["Zr", 0.4456, 0.1494, 0.3576], ["O", 0.9141, 0.3191, 0.5953], ["Zr", 0.7403, 0.199, 0.8543], ["O", 0.1352, 0.4992, 0.0493], ["O", 0.216, 0.3261, 0.9048], ["O", 0.1379, 0.2589, 0.6145], ["O", 0.4264, 0.7858, 0.5653], ["Zr", 0.4541, 0.162, 0.8247], ["O", 0.0786, 0.5203, 0.6361], ["Ga", 0.9848, 0.1758, 0.6583], ["Zr", 0.6585, 0.5043, 0.7307], ["O", 0.5802, 0.2306, 0.9449], ["O", 0.5929, 0.9362, 0.593], ["O", 0.3413, 0.4644, 0.6103], ["O", 0.9059, 0.2281, 0.9484], ["Zr", 0.9411, 0.0332, 0.3985], ["Ga", 0.2522, 0.1295, 0.0901], ["O", 0.3783, 0.4083, 0.1322], ["Zr", 0.2117, 0.3836, 0.7396], ["Zr", 0.6822, 0.0883, 0.5911], ["Ga", 0.2355, 0.9856, 0.3389], ["O", 0.2837, 0.585, 0.223], ["O", 0.9949, 0.6571, 0.882], ["O", 0.0747, 0.8333, 0.7023], ["Zr", 0.1413, 0.6684, 0.7619], ["Zr", 0.4885, 0.2753, 0.0912], ["O", 0.555, 0.7778, 0.3333], ["Zr", 0.4691, 0.3418, 0.5907], ["O", 0.0859, 0.656, 0.3804], ["O", 0.4963, 0.6219, 0.7368], ["O", 0.195, 0.4076, 0.4029], ["Zr", 0.1211, 0.8175, 0.5205], ["Ga", 0.4108, 0.7917, 0.4014], ["O", 0.6523, 0.4145, 0.0783], ["O", 0.5894, 0.4989, 0.5539], ["Ga", 0.7656, 0.4675, 0.9752], ["O", 0.7913, 0.9608, 0.494], ["O", 1.0, 0.0501, 0.5585], ["O", 0.3944, 0.9706, 0.4022], ["Ga", 0.8101, 0.8176, 0.5831], ["Ga", 0.0925, 0.5141, 0.4719], ["Zr", 0.1822, 0.9607, 0.763], ["Ga", 0.7153, 0.1841, 0.3102], ["Ga", 0.1484, 0.2505, 0.4515], ["Ga", 0.2929, 0.5339, 0.0632], ["O", 0.4098, 0.6096, 0.4283], ["O", 0.0505, 0.0921, 0.7919], ["O", 0.5914, 0.3359, 0.7149], ["O", 0.9162, 0.4697, 0.0316], ["Ga", 0.8795, 0.3266, 0.4333], ["O", 0.9368, 0.4873, 0.4232], ["O", 0.7027, 0.8877, 0.1467], ["Zr", 0.6034, 0.6125, 0.4142], ["O", 0.3975, 0.6328, 0.9994], ["O", 0.2593, 0.8069, 0.3499], ["O", 0.1443, 0.9634, 0.9418], ["O", 0.2756, 0.7916, 0.8154], ["Ga", 0.8356, 0.7049, 0.8452], ["O", 0.5459, 0.483, 0.2972], ["O", 0.932, 0.6772, 0.1735], ["O", 0.793, 0.3318, 0.2887], ["O", 0.084, 0.931, 0.369], ["Zr", 0.4238, 0.9694, 0.5926], ["O", 0.8183, 0.556, 0.679], ["O", 0.5774, 0.2336, 0.2357], ["Zr", 0.3688, 0.4635, 0.3205], ["O", 0.6084, 0.1, 0.7629], ["O", 0.9771, 0.9456, 0.103], ["O", 0.2482, 0.5473, 0.8136], ["O", 0.2525, 0.1407, 0.3954], ["O", 0.22, 0.6835, 0.5911], ["O", 0.7852, 0.0384, 0.9445]]}, "structure_after_r2scan": {"lattice_angstrom": [[11.328, -0.177, 0.003], [-0.177, 11.307, -0.038], [0.003, -0.038, 11.382]], "sites_fractional": [["O", 0.4161, 0.3215, 0.4159], ["O", 0.3708, 0.1761, 0.9781], ["O", 0.1426, 0.735, 0.1033], ["O", 0.2347, 0.9872, 0.1688], ["O", 0.3453, 0.2649, 0.7129], ["Ga", 0.6885, 0.4351, 0.2346], ["O", 0.3798, 0.1701, 0.1949], ["O", 0.7938, 0.8095, 0.7375], ["O", 0.8247, 0.1346, 0.7081], ["Zr", 0.8925, 0.6629, 0.3648], ["O", 0.7597, 0.3695, 0.8323], ["Ga", 0.373, 0.63, 0.6017], ["O", 0.1063, 0.1797, 0.0554], ["O", 0.9998, 0.2166, 0.3864], ["Ga", 0.183, 0.6986, 0.2546], ["O", 0.7497, 0.211, 0.4686], ["Ga", 0.6979, 0.8863, 0.9673], ["Zr", 0.0556, 0.3436, 0.9772], ["Ga", 0.0081, 0.6075, 0.0456], ["Zr", 0.6926, 0.911, 0.3114], ["Ga", 0.9289, 0.4429, 0.6973], ["O", 0.8219, 0.7823, 0.9749], ["O", 0.7423, 0.5775, 0.3026], ["Ga", 0.8633, 0.8189, 0.1332], ["O", 0.4981, 0.1548, 0.5501], ["O", 0.602, 0.0557, 0.3492], ["O", 0.3692, 0.0276, 0.7616], ["O", 0.0268, 0.3722, 0.8053], ["O", 0.5534, 0.8428, 0.9121], ["O", 0.7441, 0.7025, 0.4845], ["O", 0.859, 0.8387, 0.3044], ["Ga", 0.1311, 0.8915, 0.0839], ["O", 0.9523, 0.7715, 0.5136], ["O", 0.8171, 0.0653, 0.2716], ["O", 0.7006, 0.5912, 0.8915], ["O", 0.2352, 0.9539, 0.5853], ["Zr", 0.9795, 0.0619, 0.9587], ["Zr", 0.4318, 0.7236, 0.8656], ["Zr", 0.4492, 0.154, 0.3585], ["O", 0.9096, 0.3188, 0.5976], ["Zr", 0.7458, 0.1866, 0.8621], ["O", 0.1309, 0.4991, 0.0572], ["O", 0.2196, 0.3452, 0.9087], ["O", 0.1332, 0.263, 0.6107], ["O", 0.417, 0.7933, 0.5668], ["Zr", 0.4562, 0.1815, 0.8221], ["O", 0.0734, 0.5198, 0.6439], ["Ga", 0.9873, 0.1759, 0.6589], ["Zr", 0.6469, 0.5047, 0.7367], ["O", 0.59, 0.216, 0.9562], ["O", 0.5921, 0.9414, 0.5976], ["O", 0.3348, 0.4653, 0.6079], ["O", 0.9076, 0.2214, 0.9559], ["Zr", 0.9431, 0.0311, 0.398], ["Ga", 0.2572, 0.1311, 0.0869], ["O", 0.3725, 0.4017, 0.1375], ["Zr", 0.2091, 0.3867, 0.7398], ["Zr", 0.6889, 0.0902, 0.5906], ["Ga", 0.2394, 0.9877, 0.3344], ["O", 0.2885, 0.5889, 0.2219], ["O", 0.9981, 0.654, 0.8821], ["O", 0.0788, 0.8339, 0.7005], ["Zr", 0.1372, 0.6703, 0.7598], ["Zr", 0.4957, 0.2786, 0.0934], ["O", 0.5627, 0.7791, 0.345], ["Zr", 0.4588, 0.3445, 0.5912], ["O", 0.0853, 0.6588, 0.3783], ["O", 0.4955, 0.6257, 0.7274], ["O", 0.1924, 0.4146, 0.4043], ["Zr", 0.1239, 0.8227, 0.5182], ["Ga", 0.4143, 0.7956, 0.4034], ["O", 0.6489, 0.4132, 0.0802], ["O", 0.5944, 0.4837, 0.5572], ["Ga", 0.7607, 0.4601, 0.9707], ["O", 0.7881, 0.9583, 0.4895], ["O", 0.9999, 0.0494, 0.5573], ["O", 0.3958, 0.9763, 0.4035], ["Ga", 0.8111, 0.8194, 0.5833], ["Ga", 0.0958, 0.5229, 0.4798], ["Zr", 0.188, 0.9642, 0.7648], ["Ga", 0.7207, 0.1859, 0.3071], ["Ga", 0.1501, 0.2537, 0.4492], ["Ga", 0.292, 0.525, 0.064], ["O", 0.4137, 0.6107, 0.433], ["O", 0.0551, 0.092, 0.7921], ["O", 0.5462, 0.3563, 0.7502], ["O", 0.9127, 0.4661, 0.0234], ["Ga", 0.8835, 0.3287, 0.4347], ["O", 0.9382, 0.4912, 0.4301], ["O", 0.7022, 0.8823, 0.1372], ["Zr", 0.6057, 0.6091, 0.4198], ["O", 0.3985, 0.6228, 0.9967], ["O", 0.2635, 0.8088, 0.3481], ["O", 0.1474, 0.9643, 0.9427], ["O", 0.2753, 0.7962, 0.8132], ["Ga", 0.836, 0.6913, 0.8354], ["O", 0.5435, 0.4838, 0.2988], ["O", 0.9292, 0.6718, 0.174], ["O", 0.8008, 0.3351, 0.2867], ["O", 0.0872, 0.9331, 0.3679], ["Zr", 0.4247, 0.9769, 0.5955], ["O", 0.8231, 0.5603, 0.7024], ["O", 0.5829, 0.2501, 0.245], ["Zr", 0.3649, 0.4651, 0.3198], ["O", 0.6085, 0.1194, 0.7551], ["O", 0.9766, 0.9388, 0.0983], ["O", 0.2542, 0.5581, 0.8041], ["O", 0.2528, 0.1456, 0.3886], ["O", 0.2121, 0.6786, 0.5811], ["O", 0.7917, 0.0243, 0.9382]]}, "run_times": ["r²SCAN and HSE06 on the channel's crystal in our DFT code (8 atoms): 26 s on 16 vCPUs (Intel Xeon).", "melt, quench and vibrations of the glass with PET-MAD, 6 runs (110 atoms): 1,661 to 1,994 s each on 4 vCPUs (AMD EPYC).", "r²SCAN relaxation of the glass in our DFT code, 6 runs (110 atoms): 145 to 671 s each on 16 vCPUs (AMD EPYC, Intel Xeon).", "levels of the glass in our DFT code, once with HSE06 and twice with dielectric-dependent PBE0, 6 runs (110 atoms): 253 to 833 s each on 16 vCPUs (AMD EPYC, Intel Xeon).", "melt and quench of the insulator on the channel with PET-MAD, 10 runs (225 atoms): 524 to 4,263 s each on 16 vCPUs (AMD EPYC, Intel Xeon).", "r²SCAN relaxation of the stack in our DFT code, 10 runs (225 atoms): 113 to 406 s each on 16 vCPUs (AMD EPYC, Intel Xeon)."]}